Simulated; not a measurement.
{"formula": "Tl3VS4", "space_group": "I-43m", "property": "the gap in a hybrid made for molecules, with unscreened exchange at long range", "method": {"name": "a long-range corrected hybrid, starting from the crystal as relaxed in r²SCAN+rVV10", "program": "dft", "settings": {"hybrid": "LC-wPBE"}, "run_in": "LC-ωPBE", "as_run": ["The DFT code calculated the crystal as relaxed in r²SCAN+rVV10, with no atom moved, in LC-ωPBE, which has no exact exchange at short range and 100% at long range, on PBE."], "in_general": "CAM-B3LYP (Yanai et al., 2004) and LC-ωPBE (Vydrov and Scuseria, 2006) lack a crystal's screening. Spin–orbit coupling and zero-point motion are left out. Allowing for those, in our tests CAM-B3LYP's gaps were 1 to 3 eV too wide in semiconductors and main-group oxides, and LC-ωPBE's 4 to 5, reaching 5 and 7 with partly filled d shells. CAM-B3LYP was within about 1 eV in alkali halides and alkaline-earth fluorides. The DFT code gives the levels and the moments. Our own scripts find the band edges, taking levels between the k-mesh's points from a like hybrid of shorter range.", "caveats": ["Spin–orbit coupling, which is left out, may narrow this gap. In our tests on 202 insulators with thallium, pooled over methods from PBE and r²SCAN to hybrids and G₀W₀, it took 0.15 eV off the gap in the median, and up to 1.0."]}, "notes": ["The DFT code calculated the crystal as relaxed in r²SCAN+rVV10, with no atom moved, in LC-ωPBE, which has no exact exchange at short range and 100% at long range, on PBE."], "values": {"band_gap_by_LC-ωPBE_in_eV": 7.31}, "structure": {"cell": {"a": 7.503}, "sites": [["Tl", "6b", 0, 0.5, 0.5], ["V", "2a", 0, 0, 0], ["S", "8c", 0.1657, 0.1657, 0.1657]], "relaxed_in": "r²SCAN+rVV10", "starting_structure": "a measured one from the Crystallography Open Database"}, "notes_on_the_results": {"notes": ["Band gap (LC-ωPBE): 7.31 eV, direct, at N. Spin–orbit coupling, which is left out, may narrow this gap. In our tests on 202 insulators with thallium, pooled over methods from PBE and r²SCAN to hybrids and G₀W₀, it took 0.15 eV off the gap in the median, and up to 1.0. r²SCAN+rVV10's own gap is 2.11 eV, and direct."]}, "run_times": {"this_calculation": ["LC-ωPBE single point (8 atoms, 4×4×4 k-mesh): 18 s on 16 vCPUs (AMD EPYC)."]}}